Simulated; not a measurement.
{"formula": "WC", "space_group": "P-6m2", "property": "sound speeds, the Debye temperature, and rough estimates of the thermal conductivity", "method": {"name": "Christoffel's equation for sound, starting from the crystal as relaxed in vdW-DF-cx", "program": "VASP 6.6.1", "run_in": "vdW-DF-cx", "by_quantity": ["Debye temperature, longitudinal speed of sound, transverse speed of sound: vdW-DF-cx, from the elastic constants"], "in_general": "The elastic constants, from strained cells in the ground state's own method, give the speeds and the Debye temperature. Cahill's model gives the conductivity of a glass, and Slack's formula a rough one for the crystal, with no scattering calculated and the anharmonicity guessed from Poisson's ratio. In our test on 51 measured crystals, with r²SCAN's elastic constants, Slack's was typically off by a factor of 2.6, either way. The ground state's own program gives the stresses. Our own scripts fit the elastic constants to them, and apply the published formulas."}, "structure": {"cell": {"a": 2.904, "c": 2.836}, "sites": [["W", "1a", 0, 0, 0], ["C", "1d", "1/3", "2/3", 0.5]], "relaxed_in": "vdW-DF-cx", "starting_structure": "a measured one from the Crystallography Open Database"}, "values": {"longitudinal_sound_speed_of_a_polycrystal_in_km/s": 7.11, "shear_sound_speed_of_a_polycrystal_in_km/s": 4.31, "Debye_mean_of_the_sound_speeds_in_km/s": 4.75, "highest_sound_speed_in_any_direction_in_km/s": 7.88, "lowest_sound_speed_in_any_direction_in_km/s": 3.92, "acoustic_impedance_of_a_polycrystal_in_MRayl": 111.6, "Debye_temperature_from_the_elastic_constants_in_K": 648, "least_lattice_thermal_conductivity_at_300_K_by_Cahill's_model_in_W/(m_K)": 1.43, "lattice_thermal_conductivity_at_300_K_by_Slack's_formula_in_W/(m_K)": null}, "notes_on_the_results": {"notes": ["Sound, from the elastic constants by VASP's vdW-DF-cx: in a polycrystal 7.11 km/s lengthwise and 4.31 in shear, from a bulk modulus of 404 GPa, a shear modulus of 292 GPa and a density of 15.70 g/cm³. Its acoustic impedance is 111.6 MRayl.", "The three waves' speeds in km/s are 6.80, 4.49 and 3.92 along a; 7.88, 4.49 and 4.49 along c. Over all directions they range from 3.92 to 7.88.", "Debye temperature: 648 K, from a mean speed of 4.75 km/s, which is over the single crystal's directions and weights the slowest waves most.", "Cahill's model gives 1.43 W/(m K) at 300 K for the conductivity that its lattice would have as a glass, which is roughly the least that it could have.", "In vdW-DF-cx it is a metal, whose electrons carry and scatter heat, so Slack's estimate is left out."]}, "run_times": {"this_calculation": ["The learned potential PET-OMat, finite-difference Hessian to precondition DFT's relaxation, 4 runs (2 atoms): 1 to 11 s each on 4 vCPUs (Intel Xeon), summing to 22 s.", "VASP, vdW-DF-cx relaxation in a fixed cell for the elastic constants, 4 runs (2 atoms, 22,736 k-points): from 50 s (1 step) to 14 min (3 steps) on 16 vCPUs, summing to 24 min.", "Together these used 6.5 vCPU-hours."]}}